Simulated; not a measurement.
{"formula": "Ba(PF6)2", "space_group": "P-4m2", "property": "band gap", "method": {"name": "HSE06, without phonons or spin–orbit coupling, but for the values that name the coupling", "program": "dft"}, "caution": "The crystal's structure or ground state is in some doubt; see the notes after the results.", "values": {"band_gap_eV": 10.1, "gap_type": "direct", "valence_top_at": "Γ", "conduction_bottom_at": "Γ", "least_direct_gap_eV": 10.1, "band_gap_with_spin_orbit_eV": 10.1}, "structure": {"cell": {"a": 5.858, "c": 6.434}, "sites": [["Ba", "1a", 0, 0, 0], ["P", "2g", 0, 0.5, 0.2886], ["F", "2g", 0, 0.5, 0.0287], ["F", "2g", 0, 0.5, 0.5317], ["F", "8l", 0.1943, 0.3035, 0.278]], "relaxed_in": "r²SCAN+rVV10", "starting_structure": "a calculated one, made by putting other elements into a structure from the Materials Project or the Crystallography Open Database and relaxing it with the learned potential PET-OMat"}, "ground_state": {"method": "r²SCAN+rVV10", "program": "dft", "energy_above_hull_meV_per_atom": 17, "band_gap_eV": 8.55, "magnetic_order": "none"}, "notes_on_the_results": {"notes": ["The valence bands are as high at M, to within 0.01 eV.", "Spin–orbit coupling doesn't change the gap in r²SCAN on this structure, and so is taken not to change HSE06's.", "The remaining notes are on the crystal's structure and ground state.", "The crystal's relaxation moved far from the starting structure.", "The crystal lies 17 meV per atom above another structure of this formula, one built by analogy with a form of BaSb₂F₁₂, in space group P1."], "on_the_method": {"known_error": "In our tests on 19 halides to which it gave over 6 eV, HSE06 was 2 eV narrower than the measured gap on average."}}, "run_times": {"this_property": ["HSE06 single point with band energies (15 atoms, 32 k-points, bands at 1 k-point): 16 s on 16 vCPUs (AMD EPYC).", "r²SCAN single point, 2 runs (15 atoms): 9 s (48 k-points) and 15 s (192 k-points) on 4 vCPUs (AMD EPYC).", "r²SCAN single point with band energies, 2 runs (15 atoms, 48 k-points): 13 s (bands at 19 k-points) and 22 s (bands at 54 k-points) on 4 vCPUs (AMD EPYC).", "r²SCAN+SOC single point with band energies (15 atoms, 48 k-points, with a search for the band edges over many further k-points): 26 s on 16 vCPUs (AMD EPYC).", "Together these used 15 vCPU-minutes.", "Of these, the runs added for a study of the band edges with spin–orbit coupling (methods run: r²SCAN, r²SCAN+SOC) used 11 vCPU-minutes.", "A calculation may also rest on runs that weren't added for it."]}}